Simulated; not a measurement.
{"formula": "LiSrPO4", "space_group": "P6_1", "property": "large polarons", "method": {"name": "r²SCAN, by Fröhlich's model and Feynman's solution of it, from the band masses, the Born charges and the vibrations at Γ", "program": "dft", "known_error": "In our tests on six simple semiconductors and halides, the electrons' coupling lay within 20% of the value that follows from measurements in five (listed by Devreese, arXiv:cond-mat/0004497) and was half of it in CuCl (whose measured phonon we took from memory), and holes, edges of d or f bands and compounds of Pb, Bi or Po weren't tested."}, "notes": ["Masses are in electron masses, at the polar phonons' energy from each band edge, and α is the Fröhlich coupling. The model leaves out short-range forces, which can trap a carrier whatever its α.", "The remaining notes are on the crystal's structure and ground state.", "The gap in r²SCAN is typically 20 to 30% too narrow, by our tests."], "structure": {"cell": {"a": 4.99, "c": 24.661}, "sites": [["Li", "6a", 0.2802, 0.6108, 0], ["Sr", "6a", 0.0013, 0.0116, 0.3905], ["P", "6a", 0.2918, 0.6801, 0.8005], ["O", "6a", 0.0269, 0.3389, 0.3055], ["O", "6a", 0.0949, 0.6003, 0.1776], ["O", "6a", 0.1032, 0.7499, 0.4742], ["O", "6a", 0.1911, 0.6155, 0.0771]], "relaxed_in": "r²SCAN", "starting_structure": "a calculated one from the Materials Cloud three-dimensional crystals database, as copied in the data set Massive Atomic Diversity"}, "values": {"electron_frohlich_coupling": 3.2, "electron_polaron_binding_meV": 178, "electron_polaron_mass_m_e": 1.1, "hole_frohlich_coupling": null, "hole_polaron_binding_meV": null, "hole_polaron_mass_m_e": null, "mean_longitudinal_polar_phonon_meV": 53}, "ground_state": {"method": "r²SCAN", "program": "dft", "energy_above_hull_meV_per_atom": 13, "magnetic_order": "none"}, "notes_on_the_results": {"notes": ["ε∞ is 2.62 and ε₀ is 7.68, and 1/ε∞ − 1/ε₀, as a mean over directions, is 0.252. The longitudinal polar modes that screen most lie between 20 and 138 meV. One mean stands for them only roughly.", "Electrons, at Γ: the conductivity mass is 0.55, and α uses ⟨√m⟩² = 0.55. Summed over the polar modes, α is 3.20, and with a mean phonon of 53 meV the length √(ħ/2mω) is 11.4 Å. The polaron is bound by 178 meV, and its mass is 1.1.", "Holes, at M: their bands are flat in some direction, so they have no mass, and the model doesn't apply."]}, "run_times": {"this_property": ["r²SCAN DFPT Γ-point phonons, permittivity and Born charges with their ground state (42 atoms, 25 k-points, further k-points of its own for the field's response): 4.6 min on 16 vCPUs (Intel Xeon).", "r²SCAN single point with band energies, 2 runs (42 atoms, 25 k-points): 60 s (bands at 49 k-points) and 92 s (bands at 91 k-points) on 16 vCPUs (Intel Xeon).", "Together these used 1.9 vCPU-hours."]}}